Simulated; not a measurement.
{"formula": "Bi2TeSe2", "space_group": "R3m", "property": "relaxed structure and formation energy", "method": {"name": "r²SCAN+rVV10", "program": "dft", "known_error": "On layered crystals in our tests, it missed measured formation enthalpies by 0.08 eV per atom and volumes by 1.9% on average. Its competing phases and elements may have used any of our builds. Put on one zero, their energies agreed within 0.13 meV per atom in nine of ten, but about one magnetic run in fifty ended in another state."}, "notes": ["A learned potential took the relaxation's first steps, and DFT finished it. No distortion of lower symmetry was looked for, except any that an order of spins or orbitals brings, so the crystal may be unstable against one.", "The values with spin–orbit coupling rest on a further run, with no atom moved. All the others leave it out. In our tests on four compounds of Pb, formation energies lay 0.12 eV per atom below measured enthalpies on average without the coupling, and 0.03 below with it.", "The hull is built from a list of measured and predicted phases of these elements, in the same method. Most of those were relaxed by a learned potential and then loosely by DFT, which in a few left the potential's cell as it was.", "Without spin–orbit coupling, which lowers free atoms of Tl, Pb, Bi and Po, the cohesive energy is too high.", "A label such as Bi1 counts that element's sites, in the structure's order.", "The formation energy is relative to rhombohedral Bi, trigonal Te and trigonal Se.", "The relaxed crystal is itself among the listed phases, one from the Materials Project.", "Its two gaps alone don't show whether spin–orbit coupling has inverted the bands.", "Without spin–orbit coupling, the gap in r²SCAN+rVV10 of a compound of Pb, Bi or Po can be far wider than the real one, as it is in PbTe and Bi₂Te₃.", "With spin–orbit coupling a gap in r²SCAN+rVV10 is usually too narrow, unless the bands are inverted, so it needn't be nearer the real one than the gap without."], "caution": "Some of these results are doubtful; see the notes after them.", "structure": {"cell": {"a": 4.223, "c": 30.063}, "sites": [["Bi", "3a", 0, 0, 0], ["Bi", "3a", 0, 0, 0.2074], ["Te", "3a", 0, 0, 0.3927], ["Se", "3a", 0, 0, 0.6028], ["Se", "3a", 0, 0, 0.8235]], "relaxed_in": "r²SCAN+rVV10", "before_relaxation": {"source": "a calculated one from the Materials Project", "space_group": "R3m", "cell": {"a": 4.244, "c": 30.739}, "sites": [["Bi", "3a", 0, 0, 0], ["Bi", "3a", 0, 0, 0.2097], ["Te", "3a", 0, 0, 0.3916], ["Se", "3a", 0, 0, 0.6041], ["Se", "3a", 0, 0, 0.8272]]}}, "values": {"formation_energy_eV_per_atom": -0.39, "energy_above_hull_meV_per_atom": 1, "cohesive_energy_eV_per_atom": 2.99, "band_gap_eV": 0.63, "gap_is_direct": true, "least_direct_gap_eV": 0.63, "density_g_per_cm3": 7.55, "volume_Å3_per_atom": 30.96, "magnetic_order": "none", "formation_energy_with_spin_orbit_eV_per_atom": -0.297, "band_gap_with_spin_orbit_eV": 0.08, "least_direct_gap_with_spin_orbit_eV": 0.08, "dimensions_of_bonding": 2, "is_polar": true, "nearest_neighbours_Å": {"Bi–Se": 2.87, "Bi–Te": 3.02}, "neighbours": {"Bi1": "3 Te at 3.02 Å and 3 Se at 3.10 Å [BiTe₃Se₃ octahedron, angles 86 to 93°]", "Bi2": "6 Se (3 at 2.87 and 3 at 3.07 Å) [BiSe₆ octahedron, angles 87 to 95°]", "Te": "3 Bi at 3.02 Å", "Se1": "6 Bi (3 at 3.07 and 3 at 3.10 Å)", "Se2": "3 Bi at 2.87 Å"}, "lowest_mixture_of_other_formulas": [{"formula": "Bi2Se3", "space_group": "R-3m", "share_of_atoms": 0.5, "formation_energy_eV_per_atom": -0.439, "structure_is_from": "the Materials Project"}, {"formula": "Bi2Te2Se", "space_group": "R-3m", "share_of_atoms": 0.5, "formation_energy_eV_per_atom": -0.343, "structure_is_from": "the Materials Project"}], "energy_above_that_mixture_meV_per_atom": 1}, "measured": ["Measured on Bi2TeSe2 (alloy, R-3m): band gap 0.25 eV (ARPES at 10-80 K).", "Measured on Bi2Se2Te (tetradymite structure, R-3m): density 7.94 g/cm³ (from X-ray cell).", "Measured on Bi2Se2Te (skippenite, R-3m): density 7.94 g/cm³ (calculated from X-ray cell).", "Measured on Bi2TeSe2 (R-3m): formation enthalpy -128 kJ/mol.", "Measured on Bi2TeSe2 (R-3m): formation enthalpy -128 kJ/mol, or -0.265 eV/atom.", "Measured on Bi2TeSe2 (R-3m): formation enthalpy -0.265 eV/atom.", "Measured on Bi2TeSe2 (R-3m): volume 29.43 Å³/atom (diffraction)."], "notes_on_the_results": {"notes": ["With a gap as narrow as this crystal's, r²SCAN+rVV10 can put the wrong valley lowest, as it does in Ge.", "Through its 3 Te and 3 Se, Bi1 shares edges with 9 Bi, and corners with 3 Bi (Bi–Se–Bi 179°). Through its 6 Se, Bi2 shares edges with 9 Bi, and corners with 3 Bi (Bi–Se–Bi 179°).", "The strongest bonds, judged by their lengths, form layers, and the shortest contact between those is Te–Se at 3.81 Å.", "Learned potentials relaxed some other structures of this formula and put them higher, and DFT didn't calculate them, so one may still be lower. The nearest is in space group R-3m, and is estimated to lie about 40 meV per atom higher.", "No moments survive from a start with parallel spins.", "The band gap is direct, at Γ."]}, "run_times": {"relaxation_and_ground_state": ["The learned potential PET-MAD, first guess at the structure, which DFT may not use (5 atoms): 20 s on 4 vCPUs (AMD EPYC).", "r²SCAN+rVV10 single point, 2 runs (5 atoms): 6 s (100 k-points) and 10 s (64 k-points, spin-polarised) on 4 vCPUs (AMD EPYC).", "r²SCAN+rVV10 relaxation (5 atoms, 121 k-points, 7 steps): 15 s on 4 vCPUs (AMD EPYC).", "r²SCAN+rVV10 relaxation (5 atoms, 338 k-points, 6 steps): 10 s on 16 vCPUs (AMD EPYC).", "r²SCAN+rVV10 single point with band energies, 2 runs (5 atoms, 169 k-points): 7 s (bands at 3 k-points) and 24 s (bands at 88 k-points) on 4 vCPUs.", "r²SCAN+rVV10+SOC single point with band energies (5 atoms, 100 k-points, bands at 8 k-points): 15 s on 4 vCPUs (AMD EPYC).", "r²SCAN+rVV10+SOC single point with band energies (5 atoms, 100 k-points, with a search for the band edges over many further k-points): 20 s on 16 vCPUs (AMD EPYC).", "Together these used 14 vCPU-minutes."]}}